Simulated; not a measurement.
{"material": "P-6m2 MoP(10-11) on Fm-3m TiN(100)", "family": "joints between two conductors", "design": {"substrate": "TiN", "film": "MoP", "fit": 1}, "method": "One abrupt interface between two stoichiometric slabs in vacuum, at 0 K, with the film strained to the substrate. Indices are on the axes of each space group's standard setting. Each crystal was relaxed beforehand in r²SCAN+rVV10 in VASP. The learned potential PET-MAD ranked its faces and endings, and with D3 chose the arrangement, and but for magnetic metals and some other magnets set the film's thinning and inner displacements and each slab's far face, which DFT holds as they are. r²SCAN+rVV10 in our DFT code (PAW, 480 eV, dipole correction) relaxed up to 6 Å on each side of the interface, and the same atoms of each slab alone, for up to three pairs of endings. The values are those of the pair with the highest work of separation less the cost of its two cuts, which is the potential's less what the bare slabs gain in DFT.", "check_against_measurements": {"summary": "The works were compared with published values for 30 pairs. The 6 pairs of solid elements, whose values rest on estimated surface energies, were 0.27 J/m² off (root mean square), but the 24 of a metal on a carbide, nitride or boride, mostly measured as liquid drops and then raised by 28% (the median by which the solid metals' calculated surface energies exceed their liquids' measured surface tensions), were 1.3 J/m² too high on average, and their differences hardly beat predicting none (1.15 against 1.26 J/m²). The work functions of 41 faces, nearly all of elements, were 0.31 eV off, and 0.11 eV too low on average. Works between other compounds, and the distance, are unchecked. About a fifth of the library was added after this comparison: most of its magnets, ordered alloys and semimetals, every crystal of over 24 atoms, and those with Pr, Nd or a noble gas.", "properties": {"work of separation": {"bar": "missed, with an error in a change of 1.18 J/m², against a bar of 0.45 and 1.44 for predicting no change", "least_change_taken_as_resolved": "1.45 J/m²"}, "contact potential": {"bar": "missed, with an error in a change of 0.41 eV, against a bar of 0.30 and 0.82 for predicting no change", "least_change_taken_as_resolved": "0.45 eV"}}}, "warnings": ["Nothing tests how far the two crystals would react in time, or whether this interface could be grown. Other faces, endings or oxygen contents can give very different values."], "substrate": {"formula": "TiN", "space_group": "Fm-3m", "lattice_lengths_A": [4.233, 4.233, 4.233], "face": "(100)", "cells_in_the_ending": 1, "outer_planes_before_relaxing": "TiN, TiN at 2.1 Å", "on_the_relaxed_bare_face": "each element's outermost atom lies at a depth of 0.0 Å for N and 0.2 Å for Ti", "bare_work_function_eV": 2.83}, "film": {"formula": "MoP", "space_group": "P-6m2", "lattice_lengths_A": [3.229, 3.229, 3.18], "face": "(10-11)", "cells_in_the_ending": 1, "outer_planes_before_relaxing": "Mo, P at 0.4 Å, Mo at 2.1 Å, P at 2.5 Å", "on_the_relaxed_bare_face": "each element's outermost atom lies at a depth of 0.0 Å for Mo and 0.1 Å for P", "note": "The lattice lengths are the unstrained crystal's, and the bare levels the strained film's.", "bare_work_function_eV": 4.21}, "fit": "5 cells of MoP(10-11) on 8 of TiN(100), with [10-1-2] along [010], in 71.7 Å² and 156 atoms; the film is strained by +4.9% and −0.1% in the plane and −0.9% along its normal", "values": {"work_of_separation_J_per_m2": 2.25, "shortest_distance_across_A": 2.19, "contact_potential_eV": 1.38}, "standard_errors": {}, "definitions": {"work_of_separation_J_per_m2": "The energy to part the interface into two relaxed slabs, with the film still strained.", "shortest_distance_across_A": "The shortest distance between an atom of the substrate and one of the film.", "contact_potential_eV": "The film's work function less the substrate's, on the bare faces that join."}, "search": ["the learned potential PET-MAD, with D3's dispersion, relaxed 32 placings, and has a work of separation of 2.19 J/m² for this one", "TiN ends, before relaxing and in one cell of its face, in TiN, TiN at 2.1 Å", "MoP ends, before relaxing and in one cell of its face, in Mo, P at 0.4 Å, Mo at 2.1 Å, P at 2.5 Å"], "other_endings": [], "bonding": "shortest distance across 2.19 Å (Mo–N, the film's atom first); contacts within 1.17 times their covalent radii and 0.7 Å of both atoms' shortest: Mo–N 5.6 per nm² at 2.19–2.57 Å, P–Ti 9.8 per nm² at 2.54–3.12 Å, Mo–Ti 8.4 per nm² at 2.56–3.25 Å", "structure": {"cell_A": [[-5.986, 5.986, 0.0], [-2.993, -8.979, 0.0], [0.0, 0.0, 38.4]], "symbols": "Ti N Ti N Ti N Ti N Ti N Ti N Ti N Ti N Ti N Ti N Ti N Ti N Ti N Ti N Ti N Ti N Ti N Ti N Ti N Ti N Ti N Ti N Ti N Ti N Ti N Ti N Ti N Ti N Ti N Ti N Ti N Ti N Ti N Ti N Ti N Ti N Ti N Ti N Ti N Ti N Ti N Ti N Ti N Ti N Ti N Ti N Ti N Ti N P Mo P Mo P Mo P Mo P Mo P Mo P Mo P Mo P Mo P Mo P Mo P Mo P Mo P Mo P Mo P Mo P Mo P Mo P Mo P Mo P Mo P Mo P Mo P Mo P Mo P Mo P Mo P Mo P Mo P Mo", "substrate_atoms": 96, "positions_from_the_learned_potential_A": [[-4.49, -1.5, 7.56], [-5.98, -2.99, 7.38], [-5.99, -3.0, 9.56], [-4.49, -1.5, 9.54], [-4.49, -1.5, 11.64], [-5.99, -2.99, 11.67], [-5.99, -3.0, 13.78], [-4.49, -1.5, 13.74], [-4.49, -1.5, 15.85], [-5.99, -3.0, 15.9], [-6.01, -3.02, 18.03], [-4.51, -1.5, 17.84], [-4.49, 1.49, 7.56], [-5.98, -0.0, 7.38], [-5.99, -0.0, 9.56], [-4.49, 1.49, 9.54], [-4.49, 1.5, 11.64], [-5.99, -0.0, 11.67], [-5.98, 0.0, 13.77], [-4.49, 1.49, 13.78], [-4.49, 1.49, 15.91], [-5.99, -0.0, 15.88], [-6.05, -0.07, 17.97], [-4.49, 1.47, 18.13], [-4.49, 4.49, 7.56], [-5.98, 2.99, 7.38], [-5.99, 2.99, 9.56], [-4.49, 4.49, 9.54], [-4.49, 4.49, 11.64], [-5.99, 2.99, 11.67], [-5.98, 2.99, 13.78], [-4.49, 4.49, 13.75], [-4.49, 4.48, 15.87], [-5.98, 2.99, 15.91], [-5.93, 2.94, 18.07], [-4.5, 4.48, 17.87], [-7.48, 1.49, 7.56], [-2.99, -5.99, 7.38], [-3.0, -5.99, 9.56], [-7.48, 1.49, 9.54], [-1.5, -4.49, 11.64], [-2.99, -5.99, 11.67], [-2.99, -5.98, 13.78], [-7.48, 1.5, 13.75], [-7.48, 1.5, 15.86], [-2.99, -5.98, 15.9], [-2.97, -5.95, 18.03], [-7.46, 1.52, 17.87], [-1.5, -1.5, 7.56], [-2.99, -2.99, 7.38], [-3.0, -3.0, 9.56], [-1.5, -1.5, 9.54], [-1.5, -1.5, 11.64], [-2.99, -2.99, 11.67], [-2.99, -2.99, 13.78], [-1.5, -1.5, 13.78], [-1.5, -1.49, 15.92], [-2.99, -2.99, 15.89], [-2.97, -2.93, 17.99], [-1.5, -1.49, 18.06], [-1.5, 1.49, 7.56], [-2.99, -0.0, 7.38], [-3.0, -0.0, 9.56], [-1.5, 1.49, 9.54], [-1.5, 1.5, 11.64], [-2.99, -0.0, 11.67], [-3.0, 0.0, 13.77], [-1.5, 1.5, 13.75], [-1.5, 1.5, 15.85], [-3.0, 0.0, 15.93], [-3.05, 0.05, 18.16], [-4.49, -7.46, 17.84], [-4.49, -4.49, 7.56], [-5.98, -5.99, 7.38], [-3.0, 2.99, 9.56], [-4.49, -4.49, 9.54], [-4.49, -4.49, 11.64], [-2.99, 2.99, 11.67], [-3.0, 2.99, 13.78], [-4.49, -4.49, 13.77], [-4.48, -4.48, 15.89], [-5.98, -5.99, 15.89], [-5.91, -5.93, 17.97], [-4.44, -4.45, 18.08], [-7.48, -1.5, 7.56], [-8.98, -2.99, 7.38], [-0.0, -0.0, 9.56], [-7.48, -1.5, 9.54], [-7.48, -1.5, 11.64], [-0.0, -0.0, 11.67], [-0.0, 0.0, 13.78], [-7.48, -1.5, 13.77], [-7.5, -1.51, 15.89], [-0.01, -0.0, 15.89], [-0.05, -0.01, 17.99], [-7.52, -1.54, 18.07], [-4.02, 3.54, 31.02], [-5.77, 5.28, 30.52], [-6.53, 3.65, 28.93], [-4.05, 3.56, 28.55], [-4.82, 1.94, 26.85], [-6.55, 3.66, 26.49], [-4.93, 4.44, 24.78], [-4.86, 1.97, 24.44], [-1.44, -1.45, 22.71], [-4.96, 4.49, 22.35], [-5.79, 2.92, 20.65], [-5.41, 0.55, 20.44], [-2.83, -7.23, 31.02], [-4.57, -5.49, 30.52], [-2.34, 1.86, 28.93], [-2.85, -7.21, 28.55], [-0.63, 0.14, 26.85], [-2.36, 1.86, 26.49], [-3.73, -6.34, 24.76], [-0.65, 0.18, 24.41], [-3.23, 2.74, 22.79], [-3.76, -6.32, 22.33], [-1.51, 1.0, 20.53], [-1.5, -1.4, 20.22], [-4.62, -3.04, 31.02], [-6.37, -1.3, 30.52], [-7.13, -2.93, 28.93], [-4.65, -3.02, 28.55], [-5.42, -4.65, 26.85], [-7.14, -2.93, 26.49], [-5.53, -2.15, 24.76], [-5.45, -4.61, 24.42], [-8.02, -2.03, 22.68], [-5.55, -2.12, 22.32], [-6.37, -3.78, 20.57], [-3.39, 2.55, 20.5], [-6.42, 1.15, 31.02], [-2.18, -3.1, 30.52], [-2.94, -4.73, 28.93], [-6.45, 1.17, 28.55], [-7.22, -0.46, 26.85], [-2.95, -4.72, 26.49], [-1.35, -3.94, 24.78], [-7.25, -0.43, 24.41], [-3.85, -3.85, 22.68], [-1.39, -3.92, 22.34], [-2.11, -5.51, 20.55], [-7.96, -1.9, 20.24], [-2.23, -0.65, 31.02], [-3.97, 1.09, 30.52], [-4.74, -0.54, 28.93], [-2.26, -0.63, 28.55], [-3.03, -2.25, 26.85], [-4.75, -0.53, 26.49], [-3.12, 0.23, 24.79], [-3.07, -2.24, 24.41], [-5.62, 0.34, 22.76], [-3.13, 0.24, 22.38], [-3.9, -1.38, 20.53], [-3.99, -3.93, 20.26]], "relaxed_positions_A": [[-4.49, -1.5, 7.56], [-5.98, -2.99, 7.38], [-5.99, -3.0, 9.56], [-4.49, -1.5, 9.54], [-4.49, -1.5, 11.64], [-5.99, -2.99, 11.67], [-5.99, -3.0, 13.79], [-4.49, -1.5, 13.75], [-4.48, -1.47, 15.87], [-5.99, -3.0, 15.94], [-5.99, -2.99, 18.11], [-4.5, -1.49, 17.86], [-4.49, 1.49, 7.56], [-5.98, -0.0, 7.38], [-5.99, -0.0, 9.56], [-4.49, 1.49, 9.54], [-4.49, 1.5, 11.64], [-5.99, -0.0, 11.67], [-6.0, -0.0, 13.78], [-4.49, 1.49, 13.78], [-4.47, 1.48, 15.87], [-5.99, 0.0, 15.9], [-6.07, -0.08, 18.01], [-4.47, 1.47, 18.28], [-4.49, 4.49, 7.56], [-5.98, 2.99, 7.38], [-5.99, 2.99, 9.56], [-4.49, 4.49, 9.54], [-4.49, 4.49, 11.64], [-5.99, 2.99, 11.67], [-5.98, 2.99, 13.78], [-4.49, 4.49, 13.76], [-4.5, 4.46, 15.89], [-5.98, 2.98, 15.95], [-5.91, 2.93, 18.17], [-4.51, 4.48, 17.89], [-7.48, 1.49, 7.56], [-2.99, -5.99, 7.38], [-3.0, -5.99, 9.56], [-7.48, 1.49, 9.54], [-1.5, -4.49, 11.64], [-2.99, -5.99, 11.67], [-2.99, -5.98, 13.78], [-7.48, 1.5, 13.76], [-7.46, 1.51, 15.88], [-2.99, -5.98, 15.94], [-3.0, -5.99, 18.11], [-7.48, 1.52, 17.89], [-1.5, -1.5, 7.56], [-2.99, -2.99, 7.38], [-3.0, -3.0, 9.56], [-1.5, -1.5, 9.54], [-1.5, -1.5, 11.64], [-2.99, -2.99, 11.67], [-2.99, -3.0, 13.78], [-1.5, -1.49, 13.78], [-1.51, -1.48, 15.94], [-2.99, -2.99, 15.9], [-2.97, -2.95, 18.0], [-1.5, -1.5, 18.05], [-1.5, 1.49, 7.56], [-2.99, -0.0, 7.38], [-3.0, -0.0, 9.56], [-1.5, 1.49, 9.54], [-1.5, 1.5, 11.64], [-2.99, -0.0, 11.67], [-3.0, 0.0, 13.77], [-1.5, 1.49, 13.75], [-1.52, 1.49, 15.86], [-3.0, 0.01, 15.95], [-3.05, 0.06, 18.33], [-4.5, -7.48, 17.85], [-4.49, -4.49, 7.56], [-5.98, -5.99, 7.38], [-3.0, 2.99, 9.56], [-4.49, -4.49, 9.54], [-4.49, -4.49, 11.64], [-2.99, 2.99, 11.67], [-2.99, 3.0, 13.78], [-4.49, -4.49, 13.78], [-4.47, -4.47, 15.9], [-5.99, -5.98, 15.9], [-5.91, -5.92, 18.01], [-4.45, -4.45, 18.06], [-7.48, -1.5, 7.56], [-8.98, -2.99, 7.38], [-0.0, -0.0, 9.56], [-7.48, -1.5, 9.54], [-7.48, -1.5, 11.64], [-0.0, -0.0, 11.67], [0.0, -0.0, 13.78], [-7.49, -1.5, 13.78], [-7.5, -1.51, 15.9], [-0.0, -0.0, 15.9], [-0.04, -0.02, 18.0], [-7.52, -1.54, 18.06], [-4.06, 3.5, 31.02], [-5.8, 5.24, 30.53], [-6.57, 3.61, 28.93], [-4.08, 3.52, 28.55], [-4.86, 1.9, 26.86], [-6.58, 3.62, 26.49], [-4.96, 4.41, 24.79], [-4.9, 1.94, 24.44], [-1.47, -1.49, 22.72], [-4.99, 4.47, 22.36], [-5.83, 2.88, 20.7], [-5.48, 0.49, 20.43], [-2.86, -7.27, 31.02], [-4.6, -5.53, 30.53], [-2.38, 1.82, 28.93], [-2.89, -7.26, 28.55], [-0.67, 0.1, 26.86], [-2.39, 1.82, 26.49], [-3.76, -6.38, 24.77], [-0.69, 0.15, 24.42], [-3.27, 2.72, 22.79], [-3.81, -6.35, 22.32], [-1.54, 0.99, 20.55], [-1.54, -1.41, 20.24], [-4.66, -3.08, 31.02], [-6.4, -1.34, 30.53], [-7.17, -2.97, 28.93], [-4.68, -3.07, 28.55], [-5.46, -4.69, 26.86], [-7.18, -2.97, 26.49], [-5.56, -2.18, 24.76], [-5.48, -4.65, 24.43], [-8.06, -2.05, 22.7], [-5.59, -2.14, 22.32], [-6.41, -3.82, 20.58], [-3.43, 2.54, 20.46], [-6.45, 1.11, 31.02], [-2.21, -3.14, 30.53], [-2.98, -4.77, 28.93], [-6.48, 1.12, 28.55], [-7.25, -0.5, 26.86], [-2.99, -4.76, 26.49], [-1.38, -3.98, 24.79], [-7.29, -0.46, 24.43], [-3.9, -3.88, 22.7], [-1.45, -3.96, 22.36], [-2.13, -5.53, 20.57], [-7.98, -1.91, 20.23], [-2.26, -0.69, 31.02], [-4.0, 1.05, 30.53], [-4.77, -0.58, 28.93], [-2.29, -0.67, 28.55], [-3.06, -2.29, 26.86], [-4.78, -0.57, 26.49], [-3.16, 0.2, 24.78], [-3.1, -2.27, 24.42], [-5.66, 0.31, 22.78], [-3.18, 0.22, 22.37], [-3.94, -1.42, 20.54], [-4.04, -3.97, 20.24]], "largest_force_eV_per_A": 0.056}, "run_times": ["structure search with the learned potential PET-MAD and D3 (156 atoms): 185 s on 16 vCPUs (AMD EPYC).", "r²SCAN+rVV10 relaxation of a slab in our DFT code, 3 runs (60 to 156 atoms): 44 to 339 s each on 16 vCPUs (AMD EPYC).", "r²SCAN+rVV10 single point of a slab in our DFT code, 3 runs (60 to 156 atoms): 46 to 229 s each on 16 vCPUs (AMD EPYC, Intel Xeon)."]}